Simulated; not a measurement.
{"material": "amorphous Ge₃₈S₆₂", "nominal_atomic_percent": {"Ge": 38.0, "S": 62.0}, "how_its_cells_were_made": "A learned potential (a NEP) cooled 6 melts of about 100 atoms (starting temperature 1200 K) at 0.7 K/ps, under 0.3 GPa, and another, PET-MAD, annealed them. VASP, in r²SCAN+rVV10 without spin, then relaxed each glass's atoms and volume at 0 K. The melts were cooled under a load, which was chosen to bring six trial glasses near their measured densities. So fast a quench leaves more disorder than a real glass has, and the composition may really crystallise or unmix.", "cell": "Number 2 of 6. One cell's values scatter about the glass's.", "atoms_in_the_cell": {"Ge": 38, "S": 62}, "structure": {"method": "A learned potential's quench, last relaxed in r²SCAN+rVV10 by our DFT code.", "cubic_cell_side_angstrom": 13.93, "positions_angstrom": {"Ge": [[2.39, 1.83, 11.68], [4.81, 12.25, 5.35], [7.18, 10.9, 8.18], [9.79, 2.76, 8.58], [4.03, 3.5, 12.56], [6.58, 10.5, 1.23], [1.76, 6.94, 12.05], [11.36, 5.19, 10.92], [3.64, 0.06, 2.23], [0.43, 6.93, 5.17], [6.66, 5.29, 7.09], [8.68, 7.74, 5.81], [12.43, 8.06, 12.59], [3.83, 5.16, 0.41], [7.91, 4.19, 11.47], [4.45, 3.64, 9.24], [4.35, 8.14, 2.2], [6.72, 3.49, 0.86], [3.32, 5.55, 6.17], [12.03, 8.47, 6.75], [0.42, 10.49, 6.62], [5.25, 1.66, 4.43], [13.48, 2.39, 9.97], [0.79, 10.48, 12.14], [7.13, 10.87, 11.76], [11.02, 2.09, 12.25], [0.95, 6.74, 1.98], [0.24, 13.9, 2.41], [1.79, 12.91, 13.52], [9.45, 10.08, 3.24], [9.62, 2.8, 1.32], [12.31, 1.08, 7.04], [5.23, 8.37, 7.21], [5.7, 0.26, 7.82], [11.77, 2.29, 3.9], [11.5, 12.86, 4.27], [6.15, 7.56, 12.56], [9.37, 9.05, 13.8]], "S": [[9.86, 8.83, 7.34], [7.05, 12.34, 10.14], [12.42, 6.34, 6.5], [3.2, 7.79, 6.51], [9.03, 9.61, 11.68], [2.8, 4.3, 7.95], [5.34, 9.56, 11.79], [11.98, 3.9, 9.14], [11.03, 3.94, 2.59], [10.7, 7.25, 13.72], [12.99, 13.23, 5.88], [6.92, 12.73, 6.44], [11.9, 3.05, 5.98], [13.11, 6.47, 3.15], [12.51, 0.82, 11.25], [9.17, 2.18, 10.95], [11.82, 4.09, 12.79], [13.18, 9.55, 8.33], [6.65, 8.63, 5.46], [7.28, 12.01, 13.69], [12.79, 6.88, 10.71], [7.73, 2.19, 2.35], [0.3, 1.35, 8.17], [3.56, 2.16, 2.84], [12.95, 9.6, 5.03], [2.02, 12.77, 3.16], [0.48, 0.64, 0.32], [9.32, 5.8, 10.51], [3.96, 0.41, 6.27], [9.62, 7.91, 3.77], [10.22, 0.7, 3.85], [1.81, 4.82, 1.29], [10.56, 0.58, 8.25], [1.74, 4.89, 4.85], [5.58, 5.11, 1.82], [12.46, 10.2, 12.03], [8.7, 5.52, 6.25], [7.4, 8.38, 0.79], [5.55, 13.45, 3.27], [10.43, 10.45, 1.25], [2.11, 8.4, 2.79], [12.64, 12.29, 2.47], [1.41, 12.49, 11.36], [3.89, 7.32, 13.68], [10.48, 1.07, 0.21], [0.38, 7.84, 13.84], [3.88, 13.52, 0.05], [10.12, 11.32, 4.99], [4.65, 5.01, 11.0], [1.06, 3.62, 10.93], [5.33, 5.09, 5.32], [6.15, 6.87, 8.58], [3.95, 1.61, 9.93], [4.42, 10.35, 1.49], [1.84, 8.95, 10.94], [7.46, 11.03, 3.19], [8.66, 4.41, 0.01], [6.52, 3.39, 8.3], [13.92, 1.88, 3.52], [4.88, 10.28, 8.21], [5.84, 2.28, 13.2], [1.27, 10.88, 0.35]]}}, "density": {"method": "The volume that VASP's r²SCAN+rVV10 gave after the learned potential's quench.", "known_error": "It was about 4% under the measured density in 32 chalcogenide glasses and films.", "g_per_cm3": 2.92}, "thermal_conductivity": {"method": "Calculated by the harmonic theory of Allen and Feldman, in r²SCAN+rVV10 without spin, by our plane-wave PAW DFT code. That relaxed the cell's atoms again at its volume, to 0.003 eV/Å, and found its force constants by perturbation theory, at 300 eV and Γ. They were interpolated to 4×4×4 wavevectors, with the long-ranged forces of the Born charges. A mode's diffusivity sums its couplings to the others by the heat flux, and we gave that sum's delta function a Gaussian's standard deviation of 0.58 meV, which is four spacings of the lower half of the modes. The modes have Bose–Einstein statistics, and the structure is frozen at every temperature. Anharmonicity, the long free paths of sound waves, any electrons' heat and a film's interfaces are left out.", "known_error": "It usually reads low, and it failed its check on changes. For about 35 chalcogenide glasses and films at room temperature, it gave a median of about 0.75 of the measured value, and 0.6 to 1.15 for eight in ten. Most bulk selenides read about 0.7, as did Ge₂Sb₂Te₅, the best-measured film, while one laboratory's films and two Te-rich glasses mostly read high. It followed the changes among bulk Ge–Ga–Se glasses, but among like tellurides it did worse than assuming none. Other temperatures are unchecked, and many such glasses soften or crystallise below 600 K.", "at_300_k_w_per_m_k": 0.201, "along_x_y_and_z_at_300_k_w_per_m_k": [0.219, 0.156, 0.229], "by_temperature_w_per_m_k": {"100 K": 0.16, "150 K": 0.18, "200 K": 0.191, "250 K": 0.197, "300 K": 0.201, "400 K": 0.206, "500 K": 0.208, "600 K": 0.209}}, "dielectric_response": {"method": "Perturbation theory in r²SCAN+rVV10 by our DFT code, on one shifted k-point, with the ions' part from the harmonic modes at Γ. One soft mode can dominate that part in a cell.", "known_error": "These weren't checked against measurements, and defect levels in a quenched cell's gap can inflate them. In 99 chalcogenide cells the electronic constant was a median 6% above that of a method in VASP, and the static one 9%.", "electronic_dielectric_constant": 5.21, "static_dielectric_constant": 8.4, "mean_born_charges_e": {"Ge": 2.39, "S": -1.47}}, "run_times": ["r²SCAN+rVV10 relaxation, perturbation theory with a field and Allen–Feldman sums in our DFT code (100 atoms): 637 s on 16 vCPUs (AMD EPYC)."]}